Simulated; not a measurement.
{"formula": "La5Rh2Ga", "space_group": "I4/mcm", "property": "magnetic moments under pressure", "method": {"name": "r²SCAN, from cells of slightly less and more volume with the shape and atoms relaxed, at 0 K", "program": "dft", "known_error": "In our tests of r²SCAN on three strongly magnetic metals, the net moment's fall with pressure was within 12% of the measured one in two of them, but three times too small in YFe₂, and in 29 crystals whose d ln m/d ln V was 1 or more, another meta-GGA found no magnetic order in half, and typically differed by a factor of two in the rest."}, "caution": "Some of these results are doubtful; see the notes after them.", "values": {"log_moment_slope_with_log_volume": 2.25, "hydrostatic_bulk_modulus_GPa": 45.4}, "structure": {"cell": {"a": 8.029, "c": 13.814}, "sites": [["La", "4c", 0, 0, 0], ["La", "16l", 0.1644, 0.6644, 0.1382], ["Rh", "8h", 0.3648, 0.8648, 0], ["Ga", "4a", 0, 0, 0.25]], "relaxed_in": "r²SCAN", "starting_structure": "a calculated one from the Alexandria database"}, "ground_state": {"method": "r²SCAN", "program": "dft", "energy_above_hull_meV_per_atom": 21, "magnetic_order": "ferromagnetic"}, "notes_on_the_results": {"notes": ["With 2% less and more volume (steps of 0.02 in ln V), and the shape and atoms relaxed, in the same magnetic order, the pressure changes by +0.94 and −0.88 GPa, which is a bulk modulus of 45.4 GPa. Each 1% of volume changes a by 0.25% and c by 0.50%.", "The integral of the spin density's size, which is 0.17 μB per atom, changes by −5.49% when squeezed and by +3.50% when stretched, so d ln m/d ln V is 2.25. The net moment changes by −0.084 and +0.055 μB per formula unit.", "In this method a strain lowers the structure's energy, so it is mechanically unstable, and these results are for it with its symmetry kept.", "The remaining notes are on the crystal's structure and ground state.", "DFT often gives a metal weak moments that the real one lacks, so this one's may not be real."]}, "run_times": {"this_property": ["r²SCAN relaxation in a fixed cell, 5 runs (16 atoms, 200 k-points, spin-polarised): from 55 s (2 steps) to 99 s (4 steps) on 16 vCPUs (Intel Xeon), summing to 6.2 min."]}}